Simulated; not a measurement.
{"kind": "the pinning of a ferroelectric domain wall by a point defect", "material": "HfO₂", "phase": "the polar orthorhombic phase (Pca2₁), with its long axis a, its polar and spacer layers of oxygen stacked along b, and its polar axis c. Its non-polar parent is taken as the cubic fluorite", "condition": "a bulk crystal strained across its polar axis, by −1% in both directions, with c relaxed, as in a film", "wall": "180° wall on (010), with the tetragonal pattern kept and the polar layers in register", "domains": "B is A under the operation (−a,b,−c) about a cation's site of the cubic fluorite. The tetragonal pattern is the oxygen columns' alternating shift along a.", "route": "As the wall moves, each oxygen stays within its own tetrahedron of cations.", "defect": "N in place of O, with a charge of −1", "site": "at (0.25, 0.75, 0.25) of the non-polar parent's cell. The oxygen's site has 3 cation neighbours in A and 3 in B", "method": "Plane-wave PAW DFT at 0 K, with no applied field and no zero-point energy, in our DFT code, whose builds are named with the runs below. The main method is r²SCAN+rVV10, on whose forces the structures were relaxed. The periodic cell has 216 sites and two walls, and is 45 Å long. Its vectors are held at the clean cell's, midway through a step. The defect repeats every 7.3 Å along the wall, one to 53 Å², and every energy is for that area. A uniform background balances its charge, with no correction. Its images make a charged sheet, whose field can attract a wall that is more polarisable than a domain. One wall was put at 4 places, 5.0 Å apart. At each, the defect began on its own site, wherever the switching had carried that, and its diffusion wasn't searched. Deep in a domain the defect lies 12.5 Å or more from either wall. Each time DFT relaxed it, the learned potential PET-MAD then relaxed 11 shaken copies, and DFT tried the lowest other forms that it found, and those from the wall's other places, if any. PET-MAD also relaxed up to 12 starts each time with one nearby oxygen moved by about 1 Å. DFT tried up to three low forms from those, and any like forms from the other places, short of a hop, which lowered none of the structures. Switching carries the defect along, and a wall that leaves it behind wasn't calculated. A wall's stated distance leaves out any slide or lean of under a fifth of a step. At its lowest place, the host's moves and any empty site count from a clean cell whose wall lies only about there, which can shift them by 0.1 Å or more. A climbing elastic band joins each place to the next. It began on the clean wall's path, and on another too where PET-MAD found a lower one from other orders of the moving rows. The values in r²SCAN, PBEsol, LDA and HSE06 are single points on the main method's structures, stretched to each one's own lattice, which tend to agree better than separate relaxations would. At this wall the LDA can favour the form halfway through a step, where it usually has no point. So its barriers, which count from a band's ends, can lie far under its highest climbs, as they did by 21 to 69% in three alloys that are rich in Zr. Our DFT code's energies are on a shifted 2×2×1 k-mesh, at a cutoff of 540 eV (510 in HSE06). Its search for lower electronic states was on for each of those points, which were closed shells, without spin.", "numerical_checks": "For 55 cases in AlN, GaN and ZnO, a cell of 1.5 or 2 times the area, with longer columns, changed 54 bindings by 0.012 eV on average (7% of their mean size, and 0.15 eV at most, though some under 0.04 eV rose by half or more), and one by 0.22 eV, or 46% (GaN's N vacancy with a charge of +3, which took another form in the wider cell). But the barrier through the defect, less the clean wall's, fell in 46 of the 47 that have one, on average by about 100% of its mean size, and in nine enough to change its sign. For three defects in PbTiO₃, at 2.25 times the area, those two changes were 27% and 87%. For six at HfO₂'s Pbca wall, at twice the area, they were 7% and 104%, and for a charged vacancy the second changed sign. At another of HfO₂'s (010) walls three bindings fell by 8 to 38%, most for a charged vacancy that had held the wall partway through a step. So barriers, and such bindings, hold only for the cell that is named. Other walls of fluorites, and the niobates, hadn't been compared so. In 16 cases VASP's bindings on the same structures differed by 4% on average. Three times as many shaken copies changed none of 15 defects in AlN, HfO₂ and PbTiO₃ by over 1 meV, but shakes can miss a lower form altogether. Only fluorites can have had such starts, and the method says if they did. ", "series": ["The 180° wall on (010), with the tetragonal pattern kept and the polar layers in register, moving so that each oxygen stays within its own tetrahedron of cations, in HfO₂, a bulk crystal strained across its polar axis, by −1% in both directions, with c relaxed, as in a film, with a defect at (0.25, 0.75, 0.25) of the non-polar parent's cell, in a supercell of 216 sites, changing the defect", "The 180° wall on (010), with the tetragonal pattern kept and the polar layers in register, moving so that each oxygen stays within its own tetrahedron of cations, in HfO₂, with N in place of O, with a charge of −1, at (0.25, 0.75, 0.25) of the non-polar parent's cell, changing the biaxial strain"], "lab_check": "No measured wall energy, barrier or binding energy was found for HfO₂ or ZrO₂, so these values are unchecked. Of the first twelve 180° walls calculated in Hf₀.₅Zr₀.₅O₂, the main method's lowest is the one that is locally Pbca, which is the one that has been imaged (PMC8814215). That is a weak test, since earlier calculations agree. A preprint's line scans find more La at two of HfO₂'s walls than in the domains (arXiv:2603.15041), and our mark, set beforehand, was that La paired with a vacancy binds by over 0.05 eV at more than half of the walls. It does so at four of the six that were calculated, one of them by only 0.07 eV, and the other two give no binding, since the vacancy hops. That too is weak, as it tests only a sign, and our rule for telling a hop was settled after those runs.", "doubts": ["Some of these results are doubtful; see the notes after them."], "frame": "The wall lies in the xy plane, with the domain A above it and B below, and a step moves it upwards, so that B grows. From the non-polar parent, A's cations are shifted against its anions towards +x, and B's towards −x, and at a 90° wall both towards +z as well. A row is a line of atoms along x.", "meanings": "The binding energy is how far the lowest of the wall's places lies below the defect deep in the domain that it prefers. It's about zero or negative for a defect that repels the wall. It's counted from the named site, and another may be far lower even in a domain. The highest climb is the largest rise from any place to a later one as the wall passes, where steps beyond those calculated are taken to have the clean barrier.", "binding_energy_eV": {"r²SCAN+rVV10": 0.254, "r²SCAN": 0.209, "PBEsol": 0.293, "LDA": 0.399, "HSE06": 0.29}, "energy_deep_in_B_less_that_deep_in_A_eV": {"r²SCAN+rVV10": 0.001, "r²SCAN": 0.001, "PBEsol": 0.001, "LDA": 0.001, "HSE06": 0.001}, "clean_wall's_barrier_eV": {"r²SCAN+rVV10": 0.213, "r²SCAN": 0.235, "PBEsol": 0.182, "LDA": 0.128, "HSE06": 0.193}, "highest_climb_to_pass_the_defect_upwards_and_downwards_eV": {"r²SCAN+rVV10": [0.467, 0.466], "r²SCAN": [0.445, 0.444], "PBEsol": [0.476, 0.475], "LDA": [0.528, 0.527], "HSE06": [0.485, 0.483]}, "agreement": "The methods agree on the sign of the defect's binding energy to the wall, and span 48% of the largest value. The methods agree on the sign of the highest climb to pass the defect, in the harder direction, less the clean wall's barrier, and span 48% of the largest value.", "as_the_wall_passes": {"states": ["defect deep in A", "wall 7.5 Å below the defect", "top of band 1", "wall 0.0 Å below the defect", "top of band 2", "wall 7.4 Å above the defect", "defect deep in B"], "energies_eV": {"r²SCAN+rVV10": [0.0, -0.015, 0.183, -0.254, 0.183, -0.015, 0.001], "r²SCAN": [0.0, -0.015, 0.187, -0.209, 0.187, -0.015, 0.001], "PBEsol": [0.0, -0.015, 0.14, -0.293, 0.14, -0.015, 0.001], "LDA": [0.0, -0.017, 0.099, -0.399, 0.099, -0.017, 0.001], "HSE06": [0.0, -0.017, 0.122, -0.29, 0.121, -0.017, 0.001]}}, "in_r²SCAN+rVV10": {"clean_wall_energy_mJ_per_m2": 465, "single_domain": {"lattice_Å": {"a": 5.179, "b": 4.967, "c": 5.076}, "tensile_stress_GPa": {"a": -5.3, "b": -5.1, "c": 0.0}, "change_of_polarisation_as_the_wall_passes_by_Berry_phases_µC_per_cm2": 114.3}, "deep_in_A": {"N in place of O": {"distances_to_the_nearest_counter_ions_Å": [1.98, 2.05, 2.08, 3.25], "Bader_charge": -1.7}, "furthest_move_of_a_host_atom": "O, by 0.10 Å"}, "deep_in_B": {"N in place of O": {"distances_to_the_nearest_counter_ions_Å": [1.98, 2.05, 2.08, 3.25], "Bader_charge": -1.7}, "furthest_move_of_a_host_atom": "O, by 0.09 Å"}, "at_the_lowest_of_the_wall's_places": {"N in place of O": {"distances_to_the_nearest_counter_ions_Å": [2.05, 2.05, 2.21, 2.21], "Bader_charge": -1.77}, "furthest_move_of_a_host_atom": "O, by 0.14 Å"}}, "from_the_last_filled_level_to_the_first_empty_one_on_the_k-mesh_deep_in_A_deep_in_B_and_at_the_lowest_place_eV": {"about": "The charged sheet bends the bands across this cell, which can narrow these by 1 eV or more, and in a squat cell its images can widen them. So they're neither the crystal's gap nor a lone defect's level.", "r²SCAN+rVV10": [3.6, 3.61, 4.31], "HSE06": [4.46, 4.48, 5.27], "with_the_walls_and_no_defect": {"r²SCAN+rVV10": 5.06, "HSE06": 6.19}}, "structure_in_r²SCAN+rVV10": {"about": "The atoms within 3.9 Å of the defect at the lowest of the wall's places, in Å from it.", "atoms": ["N 0.000 0.000 0.000", "Hf -1.246 1.095 -1.200", "Hf 1.246 1.095 1.201", "Hf 1.190 -1.412 -1.209", "Hf -1.190 -1.413 1.209", "O 0.001 -2.583 0.000", "O -2.599 -0.423 0.048", "O 2.599 -0.423 -0.048", "O -0.155 -0.332 2.670", "O 0.001 2.695 0.000", "O 0.155 -0.331 -2.670", "O 0.002 2.215 2.421", "O -0.003 2.215 -2.421", "O -2.527 2.145 0.017", "O 2.529 2.145 -0.016", "O -2.401 0.004 -2.571", "O 2.401 0.004 2.571", "O 2.686 0.035 -2.629", "O -2.686 0.034 2.630", "O -0.013 -2.957 -2.430", "O 0.013 -2.958 2.430"]}, "notes_on_the_results": {"doubts": ["At 2 of its places the flat wall was no minimum, and all or part of it moved with no barrier.", "At its lowest place the wall is partway through a step. Holding it there costs more for a larger area, so the binding depends on the defects' spacing."]}, "run_times": ["r²SCAN+rVV10 relaxation of the unit cell in our DFT code, with starts or steps proposed by the learned potential PET-MAD, and its Berry phases, 2 runs (12 atoms): 73 to 95 s each on 8 vCPUs (AMD EPYC).", "r²SCAN+rVV10 relaxations and elastic bands of a clean wall in our DFT code, with starts or steps proposed by the learned potential PET-MAD and a rough term for long-range fields (108 atoms): 9,140 s on 16 vCPUs (Intel Xeon).", "r²SCAN+rVV10 single points in our DFT code, with a search for lower electronic states, 3 runs (108 to 216 atoms): 713 to 2,900 s each on 16 vCPUs (AMD EPYC, Intel Xeon).", "r²SCAN+rVV10 relaxations and elastic bands of the clean wall in the defect's cell, in our DFT code, with starts or steps proposed by the learned potential PET-MAD (216 atoms): 5,732 s on 32 vCPUs (Intel Xeon).", "r²SCAN+rVV10 relaxations of the defect with the wall at one place, in our DFT code, with starts or steps proposed by the learned potential PET-MAD, 6 runs (216 atoms): 475 to 591 s each on 16 vCPUs (AMD EPYC, Intel Xeon).", "r²SCAN+rVV10 relaxations in our DFT code, where the defect's forms at the wall's places differed, from each other's (216 atoms): 2,695 s on 16 vCPUs (Intel Xeon).", "a search by the learned potential PET-MAD for forms of the defect with one anion moved far, and r²SCAN+rVV10 relaxations in our DFT code of any low ones, 6 runs: 129 to 247 s each on 16 vCPUs (AMD EPYC, Intel Xeon).", "r²SCAN+rVV10 elastic bands of one step of the wall, in our DFT code, with starts or steps proposed by the learned potential PET-MAD, 2 runs (216 atoms): 4,434 to 6,375 s each on 16 vCPUs (AMD EPYC, Intel Xeon).", "r²SCAN relaxation of the unit cell in our DFT code, with starts or steps proposed by the learned potential PET-MAD, and its Berry phases, 2 runs (12 atoms): 61 to 95 s each on 8 vCPUs (AMD EPYC).", "r²SCAN single points in our DFT code, with a search for lower electronic states, 2 runs (216 atoms): 1,873 to 2,873 s each on 16 vCPUs (AMD EPYC, Intel Xeon).", "PBEsol relaxation of the unit cell in our DFT code, with starts or steps proposed by the learned potential PET-MAD, and its Berry phases, 2 runs (12 atoms): 63 to 70 s each on 8 vCPUs (AMD EPYC).", "PBEsol single points in our DFT code, with a search for lower electronic states, 2 runs (216 atoms): 318 to 785 s each on 16 vCPUs (AMD EPYC).", "LDA relaxation of the unit cell in our DFT code, with starts or steps proposed by the learned potential PET-MAD, and its Berry phases, 2 runs (12 atoms): 55 to 97 s each on 8 vCPUs (AMD EPYC).", "LDA single points in our DFT code, with a search for lower electronic states, 2 runs (216 atoms): 786 to 1,158 s each on 16 vCPUs (Intel Xeon).", "HSE06 relaxation of the unit cell in our DFT code, with starts or steps proposed by the learned potential PET-MAD, 2 runs (12 atoms): 63 to 91 s each on 8 vCPUs (AMD EPYC).", "HSE06 single points in our DFT code, with a search for lower electronic states (216 atoms): 6,193 s on 32 vCPUs (Intel Xeon).", "HSE06 single points in our DFT code, with a search for lower electronic states (216 atoms): 269 s on one H100."]}